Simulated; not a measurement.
{"property": "migration barrier of a dopant or an impurity", "host": "CdTe", "host_structure": "zinc-blende", "guest": "Pd", "defect": "interstitial Pd", "charge": 0, "unpaired_electrons": 0, "choice_of_charge": "A rough first look in r²SCAN tried the charges +2, +1 and 0, and set aside +2, for which it had no lowest form that held its carriers. This one was taken as the lowest of the rest over part of the gap. It needn't be the stable one at a given Fermi level.", "definition": "The highest point of the lowest path that was found on which the guest can travel without end in at least one direction, counted from the defect's lowest form (a form is a relaxed local minimum), at a fixed charge and spin. As for diffusion in equilibrium, the path needn't pass through that form, though a guest that starts there has to get out of it first. The guest may take a host atom's site while that atom stays beside it (within 3.3 Å for the lowest form, unless the path has a lower one, and about 4.7 Å on the way, or 0.3 Å more in the larger cell). It leaves out the energy to form the defect, and any trapping at others.", "method": "Plane-wave PAW DFT in our DFT code, on the host's r²SCAN lattice, with the supercell fixed and all atoms free. Forms were relaxed from many starts and joined by climbing-image elastic bands, in r²SCAN at 420 eV, in 64 sites with 2×2×2 k-points. The search then went on from its low forms and hops in 128 sites with one mean-value k-point. In all it took 49 relaxations and 16 bands in r²SCAN. r²SCAN's barrier is from single points on the deciding structures, at 520 eV with 2×2×2 k-points. HSE06's adds to each of those the change from r²SCAN to HSE06 in the 64-site cell, where both relaxed the forms and the bands. HSE06 had no search of its own. The barrier has no spin polarisation. Single points at 420 eV, with the searches' k-points, then tested the lowest form and the highest saddle against r²SCAN's triplet and, if that lay under 2.5 eV above, against a start with opposite spins. Warnings about magnetism can come from those. There is no zero-point, thermal, spin–orbit or added dispersion term.", "known_errors": "Against measured barriers of interstitials, r²SCAN missed 13 in covalent semiconductors, mostly silicon, by 0.11 eV on average (at worst 0.75 too low); 5 of H, Li and He in TiO₂, SnO₂ and In₂O₃ by 0.42 eV on average (at worst 1.15 too low); and 10 loosely measured ones, most in nitrides, by 0.43 eV on average (at worst 1.15 too low). HSE06 did about as well. None was of a halogen or in HfO₂, ZrO₂ or Al₂O₃, and a measured barrier can include trapping or be along a harder direction. The search can miss a lower form or path. A second one, with other random starts and twice the effort, moved 3 of 97 barriers by over 0.1 eV. VASP, on the same structures, came within 0.02 eV of 18 r²SCAN barriers of closed-shell defects in hosts with a gap, on average, and 0.11 at worst.", "migration_barrier_eV": {"r2SCAN": 0.31, "HSE06": 0.34}, "r2SCAN_barrier_is_for_travel": "in all three dimensions", "directions": {"about": "These are r²SCAN's as relaxed, and those by extent count from form A. Directions and planes are in the conventional cell, and stand for their equivalents, which together may span more dimensions than one path does. All but the lowest had a lighter search, and so are upper bounds.", "r2SCAN_barriers_by_extent_of_travel_eV": {"in all three dimensions": 0.33}}, "path": {"about": "Structures and energies here are r²SCAN's as relaxed, before the final single points, and energies count from form A. A letter stands for all of a form's copies by symmetry, and a hop may be taken either way. Up to five of the lowest forms are listed, with those on the path. Other atoms than those named may lie well off their sites.", "forms": {"A": {"r2SCAN_energy_eV": 0.0, "is": "Pd between the sites. Nearest to the guest are 3 Te at 2.77 Å and 3 Cd at 2.78 Å."}}, "hops": [{"hop": 1, "between": ["A", "A"], "largest_moves": "Pd by 2.7 Å", "r2SCAN_energies_along_it_eV": [0.0, 0.07, 0.26, 0.33, 0.24, 0.09, 0.04], "is_the_highest": true}, {"hop": 2, "between": ["A", "A"], "largest_moves": "Pd by 1.9 Å", "r2SCAN_energies_along_it_eV": [0.0, 0.09, 0.18, 0.17, 0.04, 0.0]}], "a_sequence_of_hops_that_repeats": [1, 2], "at_the_highest_saddle": "Nearest to the guest are 1 Cd at 2.65 Å, 3 Te at 2.85 to 2.98 Å and 3 Cd at 2.94 to 3.04 Å."}, "r2SCAN_as_relaxed_by_sites_in_the_supercell_eV": {"64": 0.32, "128": 0.33, "64, for the larger cell's form and saddle": 0.32}, "structures": {"about": "The cells are the host's r²SCAN ones. The atoms are those within 4.5 Å of the guest, in Å from it, as r²SCAN relaxed them. The saddle needn't lie beside the lowest form.", "space_group": "F-43m (216)", "conventional_cell_ang": [[6.557, 0.0, 0.0], [0.0, 6.557, 0.0], [0.0, 0.0, 6.557]], "supercell_ang": [[0.0, 13.115, 13.115], [13.115, 0.0, 13.115], [13.115, 13.115, 0.0]], "lowest_form": ["Pd 0.00 0.00 0.00", "Te -0.95 -0.96 2.41", "Te -0.95 2.41 -0.96", "Te 2.41 -0.96 -0.96", "Cd -2.61 0.68 0.68", "Cd 0.68 -2.61 0.68", "Cd 0.68 0.68 -2.61", "Te 2.33 2.33 2.33", "Cd 0.71 0.70 3.99", "Cd 0.71 3.99 0.70", "Cd 3.99 0.70 0.70", "Te -0.96 -4.25 -0.96", "Te -0.96 -0.96 -4.25", "Te -4.25 -0.96 -0.96", "Cd -2.57 -2.58 -2.58"], "highest_saddle": ["Pd 0.00 0.00 0.00", "Cd -1.49 1.62 1.48", "Te 0.35 -0.25 2.82", "Te -2.84 -0.24 -0.37", "Cd 1.97 -1.88 1.11", "Cd -1.13 -1.87 -1.99", "Te 0.34 2.94 -0.37", "Cd 1.95 1.22 -1.98", "Te 0.43 -3.66 -0.45", "Te 3.75 -0.32 -0.45", "Te 0.42 -0.32 -3.78"]}, "warnings_in_any_run_including_those_set_aside": {"cutoff_below_recommended": "The cutoff of 420 eV is below the recommended 500 eV.", "lost_moment": "An atom or the cell lost its initial magnetic moment.", "neb_end_point": "The last end point is roughly 0.004 eV above its minimum, with a residual force of 0.0286 eV/Å, so the barrier from this end point is underestimated."}, "run_times": ["a first look at one charge, with several r²SCAN relaxations side by side, in our DFT code (65 atoms): 1,703 s on 16 vCPUs (AMD EPYC).", "a stretch of the search, which is many r²SCAN relaxations and elastic bands, in our DFT code, 4 runs (65 to 129 atoms): 881 to 7,163 s each on 16 vCPUs (AMD EPYC).", "r²SCAN single point, in our DFT code, 2 runs (65 atoms): 172 to 235 s each on 16 vCPUs (AMD EPYC).", "r²SCAN single point, at the higher cutoff and on the finer mesh, in our DFT code, 3 runs (129 atoms): 415 to 477 s each on 16 vCPUs (AMD EPYC).", "relaxations in r²SCAN and then in HSE06, in our DFT code (65 atoms): 794 s on 16 vCPUs (AMD EPYC).", "elastic bands in r²SCAN and then in HSE06, with their ends' relaxations, in our DFT code, 2 runs (65 atoms): 1,150 to 1,414 s each on 32 vCPUs (AMD EPYC).", "HSE06 single point, in our DFT code (65 atoms): 789 s on 16 vCPUs (AMD EPYC).", "r²SCAN single points that test a closed shell against spin-polarised states, in our DFT code (129 atoms): 914 s on 16 vCPUs (AMD EPYC).", "r²SCAN and HSE06 single points that test a closed shell against spin-polarised states, in our DFT code, 2 runs (65 atoms): 4,353 to 4,610 s each on 16 vCPUs (AMD EPYC)."]}